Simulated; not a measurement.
{"material": "amorphous HfSiO₄", "defect": "Nb in place of Si", "method": "These results are calculated by density functional theory, in the hybrid HSE06 unless a key names another functional. The film is modelled by 6 periodic cells, with no surface, which were chosen from 8 for a low energy, a wide gap and few dangling bonds. First the learned potential PET-MAD-S 1.6 quenched them from the melt at about 70 K/ps, with springs to keep hot anions from pairing. r²SCAN then aged each by keeping whichever of over 100 local disturbances lowered it, and r²SCAN+rVV10 relaxed it to zero stress. Plain r²SCAN then relaxed its atoms once more. Each site is a random Si atom of a cell. The film only relaxes about the defect, and isn't melted or annealed with it, so an impurity that was there during growth may be bonded otherwise. Our plane-wave PAW DFT code relaxed each charge at fixed volume and spin, first in r²SCAN (500 eV) from distorted starts and from the neighbouring charges' structures, and then in HSE06 (450 eV) from the best of those, at Γ. Spin–orbit coupling and zero-point motion are left out. Charged cells have Kumagai and Oba's correction, and vertical levels that of Gake et al., both in our own code, with the film's dielectric constants from perturbation theory in r²SCAN, at Γ in one to three of its cells.", "known_error": "In our tests, mostly on vacancies, H and main-group guests in oxides and nitrides, a site's thermodynamic level in HSE06 moved by 0.05 eV in VASP at the same structures (root mean square), by 0.2 in a cell four times as large, and by 0.2 with 60% more starts, which moved a mean of six sites by 0.1. Most hardly moved, and a few by 1 eV or more. Those starts moved HSE06's vertical levels by 0.4 eV, and formation energies in both HSE06 and r²SCAN by 0.2, apart from two sites in Si₃N₄. Where we compared them, HSE06's gaps of such cells lay from about 1.5 eV under measured ones (SiO₂ and AlN) to about 1 over (Nb₂O₅), so whether a level near an edge is in a real film's gap isn't settled.", "check_against_measurements": "In HSE06, eleven vertical levels in amorphous oxides were 0.9 eV from measured absorption, photoemission and detrapping energies (root mean square), which misses our bar of 0.6, though an absorption also has the attraction that these leave out. The error in a change was 1.2 eV, against 2.1 for predicting none. HSE06's thermodynamic levels in two silicate glasses failed against redox potentials in melts: under 80% of pairs were in order, and changes were worse than predicting none. A melt compensates each charge and these cells don't, and the errors follow the defect's charge, by about 1 eV for each unit.", "definitions": "A level is the Fermi level at which two relaxed charges are equal in energy, whatever barrier lies between them. A vertical level keeps the atoms of its first charge, and has no attraction between electron and hole. Each method's edges are its own highest filled and lowest empty levels of the same cell with nothing added. They can be tail states, and they and the film's own traps can lie on the miscoordinated atoms that a fast quench leaves. U is the level at which a charge gains an electron less that at which it loses one. It is given only at sites where every carrier is on or beside the defect, and the spin on the Nb changes in both steps with no bond between anions made or broken, so its mean needn't be the difference of the mean levels. A carrier counts as spread if under about half of it lies in a sphere of 15 atoms' volume. So small a cell can't hold a shallow, hydrogen-like state. A state with no unpaired electron is spin-restricted. Each method has its own state of each charge, which is the lowest that it found, except that one with a spread carrier has to be 0.7 eV lower to count, and one with a carrier trapped elsewhere 0.5 eV. Charges that weren't tried can be lower, as the film itself can trap further carriers. A bond is any contact within 0.45 Å of the covalent radii's sum that no third atom bridges at over 80°. Formation energies have the Fermi level at the method's own valence edge, and exchange atoms with bcc Nb and Si. They leave out what the glass itself gained, where undoing the defect shows a gain. If the Nb held all the change, its formal valence would be the charge plus 4. An atom's spin or share is that in its Voronoi cell.", "charges_tried": ["+1", "0", "−1"], "site": "6 of 6", "place_angstrom": [0.71, 7.64, 7.78], "bonds_of_the_Si_that_was_there_in_r2scan": "O at 1.59, O at 1.61, O at 1.61, O at 1.62 Å", "the_host_cells_atoms_by_number_of_bonds_in_r2scan": {"Hf": {"5": 3, "6": 12, "7": 3}, "O": {"2": 36, "3": 36}, "Si": {"4": 18}}, "structure_before_relaxing_made_from_the_r2scan_host": {"lattice_angstrom": [[11.503, -0.005, 0.246], [-0.005, 11.708, -0.087], [0.246, -0.087, 11.244]], "positions_angstrom": {"Hf1": [4.73, 9.12, 5.4], "Hf2": [11.22, 11.03, 1.56], "Hf3": [3.26, 10.63, 8.06], "Hf4": [6.1, 2.56, 10.02], "Hf5": [11.15, 4.14, 5.41], "Hf6": [0.31, 0.24, 9.45], "Hf7": [7.0, 9.18, 3.42], "Hf8": [7.96, 3.81, 1.02], "Hf9": [5.01, 0.48, 4.88], "Hf10": [8.44, 10.36, 5.98], "Hf11": [10.75, 2.57, 1.66], "Hf12": [3.76, 6.9, 3.51], "Hf13": [0.2, 5.58, 2.58], "Hf14": [6.19, 4.19, 4.73], "Hf15": [1.15, 3.53, 7.86], "Hf16": [9.31, 4.44, 9.1], "Hf17": [8.78, 1.14, 3.91], "Hf18": [2.84, 3.65, 4.81], "O19": [5.08, 11.12, 8.54], "O20": [7.39, 2.62, 5.31], "O21": [8.07, 10.08, 10.47], "O22": [9.92, 3.2, 11.4], "O23": [4.56, 1.51, 2.3], "O24": [4.51, 2.45, 4.93], "O25": [8.38, 10.76, 4.04], "O26": [1.13, 10.72, 4.95], "O27": [1.14, 11.14, 7.56], "O28": [5.47, 7.88, 3.83], "O29": [8.85, 7.53, 6.06], "O30": [4.18, 7.17, 1.52], "O31": [2.45, 2.82, 10.64], "O32": [10.13, 10.99, 9.15], "O33": [10.37, 10.15, 6.42], "O34": [10.85, 6.95, 7.58], "O35": [1.98, 6.53, 2.33], "O36": [0.61, 4.25, 0.92], "O37": [5.68, 4.45, 6.58], "O38": [0.27, 2.0, 8.65], "O39": [9.81, 2.66, 5.28], "O40": [4.0, 8.75, 7.37], "O41": [4.64, 1.43, 10.72], "O42": [2.02, 6.72, 7.61], "O43": [6.63, 2.12, 0.71], "O44": [2.31, 2.56, 3.18], "O45": [0.53, 8.11, 9.31], "O46": [8.84, 2.58, 2.45], "O47": [6.76, 9.24, 5.72], "O48": [8.51, 5.93, 8.13], "O49": [2.34, 0.88, 1.07], "O50": [6.34, 3.58, 2.67], "O51": [1.36, 5.11, 4.4], "O52": [9.48, 10.23, 1.32], "O53": [10.56, 0.79, 2.93], "O54": [6.78, 1.02, 3.3], "O55": [6.97, 9.44, 1.51], "O56": [10.72, 6.71, 1.57], "O57": [3.85, 10.98, 6.02], "O58": [3.78, 7.14, 5.62], "O59": [7.65, 5.52, 4.67], "O60": [10.01, 5.72, 10.44], "O61": [7.64, 3.94, 10.27], "O62": [2.98, 5.41, 11.24], "O63": [4.44, 6.16, 8.07], "O64": [8.8, 0.68, 6.1], "O65": [1.87, 8.01, 0.22], "O66": [6.29, 0.24, 6.39], "O67": [1.07, 8.8, 6.71], "O68": [2.98, 0.01, 3.55], "O69": [2.47, 0.39, 9.62], "O70": [3.12, 4.03, 7.05], "O71": [11.27, 0.98, 0.4], "O72": [0.74, 10.19, 10.8], "O73": [3.01, 9.03, 3.99], "O74": [6.84, 1.36, 8.74], "O75": [4.89, 3.74, 9.03], "O76": [7.73, 10.74, 7.99], "O77": [4.26, 5.01, 4.05], "O78": [1.16, 2.95, 5.82], "O79": [8.34, 5.67, 1.42], "O80": [8.46, 7.83, 3.58], "O81": [10.28, 5.95, 4.47], "O82": [1.17, 4.69, 9.47], "O83": [10.96, 4.36, 7.49], "O84": [5.42, 10.47, 3.91], "O85": [8.8, 7.98, 0.19], "O86": [8.98, 8.61, 8.41], "O87": [11.08, 3.72, 3.33], "O88": [8.7, 2.96, 7.78], "O89": [1.09, 10.15, 2.43], "O90": [2.82, 9.36, 9.46], "Si91": [2.98, 1.28, 2.51], "Si92": [8.6, 2.3, 6.36], "Si93": [3.53, 7.18, 7.22], "Si94": [1.56, 8.88, 10.3], "Si95": [0.46, 10.25, 6.33], "Si96": [6.07, 2.03, 2.23], "Si97": [6.41, 0.03, 7.99], "Si98": [2.75, 6.85, 0.89], "Si99": [9.26, 7.24, 7.6], "Si100": [3.07, 1.34, 10.81], "Si101": [1.84, 4.31, 10.87], "Si102": [9.43, 6.55, 0.59], "Si103": [4.55, 4.57, 7.71], "Si104": [8.79, 6.67, 4.64], "Si105": [8.82, 10.08, 9.07], "Si106": [8.27, 9.43, 0.6], "Si107": [2.06, 10.32, 3.7], "Nb108": [0.71, 7.64, 7.78]}}, "gap_in_hse06_ev": 5.85, "gap_in_r2scan_ev": 4.68, "levels": [{"charges": "+1/0", "above_valence_edge_in_hse06_ev": 3.86, "below_conduction_edge_in_hse06_ev": 1.99, "above_valence_edge_in_r2scan_ev": 3.13}, {"charges": "0/−1", "above_valence_edge_in_hse06_ev": 4.18, "below_conduction_edge_in_hse06_ev": 1.68, "above_valence_edge_in_r2scan_ev": 3.24}], "vertical_levels": [{"from_charge": "+1", "to_charge": "0", "above_valence_edge_in_hse06_ev": 5.24, "below_conduction_edge_in_hse06_ev": 0.61}, {"from_charge": "0", "to_charge": "+1", "above_valence_edge_in_hse06_ev": 2.34, "below_conduction_edge_in_hse06_ev": 3.51}, {"from_charge": "−1", "to_charge": "0", "above_valence_edge_in_hse06_ev": 1.23, "below_conduction_edge_in_hse06_ev": 4.62}], "u_by_charge_in_hse06_ev": {"0": 0.31}, "states_in_hse06": [{"charge": "+1", "unpaired_electrons": 0, "lowest_of_the_charges_tried_at_fermi_levels": "below 3.86 eV", "formation_energy_in_r2scan_ev": -0.57, "correction_included_in_hse06_ev": 0.31, "bonds_of_the_added_Nb": "O at 1.80, O at 1.83, O at 1.86, O at 1.90, O at 2.23 Å", "unpaired_electrons_tried_in_either_method": [0], "starts": {"HSE06": 1, "r²SCAN": 7}, "largest_force_ev_per_angstrom": 0.022, "relaxed_positions_of_atoms_that_moved_over_0.15_angstrom": {"Hf16": [9.17, 4.39, 9.28], "O22": [9.77, 3.22, 11.34], "O29": [8.86, 7.31, 6.12], "O30": [4.35, 6.92, 1.55], "O32": [10.19, 10.8, 9.16], "O34": [10.67, 6.96, 7.91], "O35": [2.02, 6.64, 2.24], "O42": [2.2, 6.65, 7.57], "O45": [0.47, 7.76, 10.01], "O48": [8.34, 5.88, 8.3], "O61": [7.49, 3.99, 10.35], "O65": [2.45, 8.25, 0.18], "O67": [0.89, 8.82, 6.71], "O72": [0.87, 10.23, 10.91], "O83": [11.06, 4.42, 7.35], "O86": [8.76, 8.62, 8.36], "O90": [2.18, 9.14, 9.01], "Si93": [3.71, 7.16, 7.23], "Si94": [1.58, 8.85, 10.5], "Si98": [2.92, 6.84, 0.85], "Si99": [9.05, 7.16, 7.7], "Nb108": [0.77, 7.64, 8.14]}}, {"charge": "0", "unpaired_electrons": 1, "carriers": "on or beside the defect", "lowest_of_the_charges_tried_at_fermi_levels": "above 3.86 eV and below 4.18 eV", "formation_energy_in_r2scan_ev": 2.56, "bonds_of_the_added_Nb": "O at 1.89, O at 1.90, O at 1.92, O at 1.93, O at 2.52 Å", "atoms_with_most_spin": [{"atom": "Nb108", "spin": 0.76}], "unpaired_electrons_tried_in_either_method": [1], "starts": {"HSE06": 1, "r²SCAN": 8}, "largest_force_ev_per_angstrom": 0.026, "relaxed_positions_of_atoms_that_moved_over_0.15_angstrom": {"Hf10": [8.34, 10.52, 6.07], "Hf16": [9.16, 4.76, 8.92], "O30": [4.35, 6.91, 1.56], "O33": [10.28, 10.4, 6.37], "O34": [10.32, 6.73, 8.15], "O45": [0.51, 7.69, 10.1], "O48": [7.95, 6.14, 8.2], "O60": [9.86, 5.61, 10.54], "O64": [8.74, 0.82, 6.13], "O65": [2.46, 8.26, 0.22], "O67": [0.55, 8.64, 6.66], "O72": [0.87, 10.18, 10.89], "O74": [6.61, 1.58, 8.55], "O76": [7.7, 11.01, 8.11], "O86": [8.73, 8.83, 8.19], "O88": [8.62, 3.18, 7.71], "O90": [2.3, 9.11, 9.05], "Si94": [1.61, 8.81, 10.48], "Si97": [6.29, 0.14, 7.97], "Si98": [2.92, 6.85, 0.86], "Si99": [8.89, 7.31, 7.64], "Nb108": [0.56, 7.51, 8.19]}}, {"charge": "−1", "unpaired_electrons": 0, "carriers": "on or beside the defect", "lowest_of_the_charges_tried_at_fermi_levels": "above 4.18 eV", "formation_energy_in_r2scan_ev": 5.8, "correction_included_in_hse06_ev": -0.05, "bonds_of_the_added_Nb": "O at 1.81, O at 1.84, O at 1.90, O at 2.01, Si at 2.66 Å", "unpaired_electrons_tried_in_either_method": [0, 2], "starts": {"HSE06": 1, "r²SCAN": 14}, "largest_force_ev_per_angstrom": 0.047, "relaxed_positions_of_atoms_that_moved_over_0.15_angstrom": {"Hf4": [6.05, 2.71, 10.01], "Hf10": [8.37, 10.55, 6.06], "Hf16": [9.11, 4.72, 8.87], "O20": [7.27, 2.62, 5.22], "O22": [9.99, 3.05, 11.45], "O27": [1.15, 10.75, 7.61], "O30": [4.27, 7.04, 1.58], "O33": [10.31, 10.33, 6.39], "O34": [10.29, 6.62, 8.12], "O38": [0.42, 1.84, 8.56], "O39": [9.68, 2.87, 5.25], "O40": [4.14, 8.83, 7.39], "O42": [1.0, 5.56, 6.74], "O45": [0.83, 7.78, 9.39], "O48": [7.88, 6.16, 8.24], "O51": [1.38, 5.03, 4.24], "O60": [9.85, 5.54, 10.53], "O63": [4.18, 6.18, 8.04], "O64": [8.79, 0.86, 6.12], "O65": [2.08, 8.05, 0.3], "O67": [0.56, 8.48, 6.4], "O72": [0.75, 10.03, 10.78], "O74": [6.72, 1.54, 8.67], "O76": [7.75, 10.97, 8.1], "O83": [10.69, 4.06, 7.56], "O86": [8.8, 8.79, 8.24], "O88": [8.31, 3.26, 7.65], "Si92": [8.48, 2.48, 6.3], "Si93": [3.34, 7.35, 7.28], "Si94": [1.7, 8.78, 10.32], "Si95": [0.38, 10.12, 6.29], "Si99": [8.88, 7.27, 7.67], "Nb108": [0.72, 7.11, 7.61]}}]}